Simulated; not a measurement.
{"material": "amorphous La₀.₅Sc₀.₅O₁.₂₉N₀.₁₄ on GaN", "family": "amorphous insulators on GaN and silicon carbide", "design": {"channel": "GaN", "host": "Sc", "guest": "La", "share": 0.5, "nitrogen": 0.1}, "what": "one periodic stack of amorphous La₀.₅Sc₀.₅O₁.₂₉N₀.₁₄ and GaN(0001), with two interfaces", "formula": "Ga120La21Sc21H18N126O63", "method": "Quenched from the melt with the learned potential PET-MAD, and partly relaxed in r²SCAN with the channel's inner planes held. The barriers use this stack's line-up, HSE06 edges for the channel, and dielectric-dependent PBE0 edges for the vibrating glass. The channel is two mirrored halves, whose backs are capped with hydrogen and face each other across a gap.", "check_against_measurements": {"summary": "Barriers for holes were compared with 18 photoemission values from three groups, mostly of simple oxides on GaN. A change of insulator within one group's values was 0.63 eV off, against 1.03 eV for predicting no change, but among the metal oxides alone it was hardly better than predicting no change. Barriers for electrons failed the same check (1.6 eV off, no better than no change), and oxynitrides, the interface's own dipole and the other properties are unchecked.", "properties": {"barrier for holes": {"bar": "missed, with an error in a change of 0.63 eV, where 0.5 was allowed and predicting no change gives 1.03", "least_change_taken_as_resolved": "0.65 eV"}}, "failed": {"barrier for electrons": "an error in a change of 1.63 eV, against a bar of 0.50 and 1.60 for predicting no change"}}, "known_limit": "Against 12 measured cases on GaN and SiC, ten of this method's conduction edges were within about 0.8 eV, as often high as low. MgO's was about 3 eV too low, and that of an oxide of Al and Ti 1.5 eV too high. So a change in the barrier for electrons between insulators was no better than predicting none.", "caveats": ["By our own rule, a cell is partly crystallised if its cations' strongest Bragg peak is over half a perfect crystal's. Glassy ones have 0.15 to 0.4 of it, and some lie between.", "The hybrid's gaps of these glasses can miss those of real films by about 2 eV either way. Silica's is 9.9 eV against a measured 8.9 (Afanas'ev and Stesmans, 2000), and MgO's barriers on GaN are 2.3 eV for holes and 0.1 for electrons, against a measured 1.2 and 2.8 (Supardan and colleagues, 2019)."], "against_photoemission": "This very pair wasn't compared. In the check's La₂O₃ on GaN, the barrier for holes is 0.97 eV below one group's measured value. Nitrogen moves the valence edge, and this design may miss by another amount.", "quench_ps": 13.8, "partly_crystallised": false, "strongest_bragg_peak_of_the_cations": 0.272, "barriers_ev": {"electrons": 1.815, "holes": -0.533}, "r2scan_gap_at_one_k_point_ev": 1.409, "largest_force_left_ev_angstrom": 0.704, "structure_from_learned_potential": {"lattice_angstrom": [[9.567, 5.524, 0.0], [-9.567, 5.524, 0.0], [0.0, 0.0, 47.146]], "sites_fractional": [["Ga", 0.0105, 0.505, 0.5967], ["Ga", 0.162, 0.8372, 0.5922], ["Ga", 0.9957, 0.9991, 0.5965], ["Ga", 0.173, 0.3363, 0.5971], ["Ga", 0.3353, 0.6641, 0.5928], ["Ga", 0.3255, 0.1596, 0.5941], ["Ga", 0.5009, 0.5027, 0.5941], ["Ga", 0.6666, 0.8336, 0.586], ["Ga", 0.4898, 0.9935, 0.5966], ["Ga", 0.6674, 0.3255, 0.5985], ["Ga", 0.8345, 0.6644, 0.594], ["Ga", 0.8311, 0.1671, 0.5968], ["N", 0.1699, 0.671, 0.5811], ["N", 0.332, 0.9996, 0.5801], ["N", 0.1614, 0.165, 0.5818], ["N", 0.3346, 0.4986, 0.5803], ["N", 0.4996, 0.8333, 0.5804], ["N", 0.4999, 0.3309, 0.5833], ["N", 0.6682, 0.6667, 0.5805], ["N", 0.8333, 0.0022, 0.5815], ["N", 0.6614, 0.1595, 0.5827], ["N", 0.835, 0.4945, 0.5827], ["N", 0.9941, 0.8345, 0.5805], ["N", 0.0019, 0.3334, 0.5834], ["Ga", 0.1661, 0.6665, 0.5397], ["Ga", 0.3339, 0.0005, 0.5393], ["Ga", 0.166, 0.1669, 0.5404], ["Ga", 0.3329, 0.4988, 0.5394], ["Ga", 0.498, 0.8339, 0.5387], ["Ga", 0.5006, 0.3323, 0.5408], ["Ga", 0.6668, 0.6646, 0.5386], ["Ga", 0.8363, 0.0031, 0.5393], ["Ga", 0.6659, 0.166, 0.541], ["Ga", 0.8335, 0.4979, 0.5408], ["Ga", 0.999, 0.834, 0.5395], ["Ga", 0.0008, 0.3338, 0.5411], ["N", 0.0, 0.5, 0.5265], ["N", 0.1667, 0.8333, 0.5265], ["N", 0.0, 0.0, 0.5265], ["N", 0.1667, 0.3333, 0.5265], ["N", 0.3333, 0.6667, 0.5265], ["N", 0.3333, 0.1667, 0.5265], ["N", 0.5, 0.5, 0.5265], ["N", 0.6667, 0.8333, 0.5265], ["N", 0.5, 0.0, 0.5265], ["N", 0.6667, 0.3333, 0.5265], ["N", 0.8333, 0.6667, 0.5265], ["N", 0.8333, 0.1667, 0.5265], ["Ga", 0.0, 0.5, 0.4849], ["Ga", 0.1667, 0.8333, 0.4849], ["Ga", 0.0, 0.0, 0.4849], ["Ga", 0.1667, 0.3333, 0.4849], ["Ga", 0.3333, 0.6667, 0.4849], ["Ga", 0.3333, 0.1667, 0.4849], ["Ga", 0.5, 0.5, 0.4849], ["Ga", 0.6667, 0.8333, 0.4849], ["Ga", 0.5, 0.0, 0.4849], ["Ga", 0.6667, 0.3333, 0.4849], ["Ga", 0.8333, 0.6667, 0.4849], ["Ga", 0.8333, 0.1667, 0.4849], ["N", 0.1667, 0.6667, 0.4714], ["N", 0.3333, 1.0, 0.4714], ["N", 0.1667, 0.1667, 0.4714], ["N", 0.3333, 0.5, 0.4714], ["N", 0.5, 0.8333, 0.4714], ["N", 0.5, 0.3333, 0.4714], ["N", 0.6667, 0.6667, 0.4714], ["N", 0.8333, 1.0, 0.4714], ["N", 0.6667, 0.1667, 0.4714], ["N", 0.8333, 0.5, 0.4714], ["N", 0.0, 0.8333, 0.4714], ["N", 1.0, 0.3333, 0.4714], ["Ga", 0.1667, 0.6667, 0.4299], ["Ga", 0.3333, 1.0, 0.4299], ["Ga", 0.1667, 0.1667, 0.4299], ["Ga", 0.3333, 0.5, 0.4299], ["Ga", 0.5, 0.8333, 0.4299], ["Ga", 0.5, 0.3333, 0.4299], ["Ga", 0.6667, 0.6667, 0.4299], ["Ga", 0.8333, 1.0, 0.4299], ["Ga", 0.6667, 0.1667, 0.4299], ["Ga", 0.8333, 0.5, 0.4299], ["Ga", 0.0, 0.8333, 0.4299], ["Ga", 1.0, 0.3333, 0.4299], ["N", 0.0, 0.5, 0.4163], ["N", 0.1667, 0.8333, 0.4163], ["N", 0.0, 0.0, 0.4163], ["N", 0.1667, 0.3333, 0.4163], ["N", 0.3333, 0.6667, 0.4163], ["N", 0.3333, 0.1667, 0.4163], ["N", 0.5, 0.5, 0.4163], ["N", 0.6667, 0.8333, 0.4163], ["N", 0.5, 0.0, 0.4163], ["N", 0.6667, 0.3333, 0.4163], ["N", 0.8333, 0.6667, 0.4163], ["N", 0.8333, 0.1667, 0.4163], ["Ga", 0.0, 0.5, 0.3748], ["Ga", 0.1667, 0.8333, 0.3748], ["Ga", 0.0, 0.0, 0.3748], ["Ga", 0.1667, 0.3333, 0.3748], ["Ga", 0.3333, 0.6667, 0.3748], ["Ga", 0.3333, 0.1667, 0.3748], ["Ga", 0.5, 0.5, 0.3748], ["Ga", 0.6667, 0.8333, 0.3748], ["Ga", 0.5, 0.0, 0.3748], ["Ga", 0.6667, 0.3333, 0.3748], ["Ga", 0.8333, 0.6667, 0.3748], ["Ga", 0.8333, 0.1667, 0.3748], ["N", 0.1667, 0.6667, 0.3612], ["N", 0.3333, 1.0, 0.3612], ["N", 0.1667, 0.1667, 0.3612], ["N", 0.3333, 0.5, 0.3612], ["N", 0.5, 0.8333, 0.3612], ["N", 0.5, 0.3333, 0.3612], ["N", 0.6667, 0.6667, 0.3612], ["N", 0.8333, 1.0, 0.3612], ["N", 0.6667, 0.1667, 0.3612], ["N", 0.8333, 0.5, 0.3612], ["N", 0.0, 0.8333, 0.3612], ["N", 1.0, 0.3333, 0.3612], ["H", 0.3333, 1.0, 0.3396], ["H", 0.1667, 0.1667, 0.3396], ["H", 0.3333, 0.5, 0.3396], ["H", 0.5, 0.8333, 0.3396], ["H", 0.6667, 0.6667, 0.3396], ["H", 0.6667, 0.1667, 0.3396], ["H", 0.8333, 0.5, 0.3396], ["H", 0.0, 0.8333, 0.3396], ["H", 1.0, 0.3333, 0.3396], ["Ga", 0.9988, 0.4984, 0.0016], ["Ga", 0.1715, 0.8273, 0.9952], ["Ga", 0.0021, 0.9968, 0.009], ["Ga", 0.162, 0.3329, 0.9978], ["Ga", 0.3364, 0.6592, 0.9997], ["Ga", 0.335, 0.163, 0.9996], ["Ga", 0.5064, 0.4977, 0.9993], ["Ga", 0.6658, 0.8321, 0.9961], ["Ga", 0.5038, 0.0023, 0.9998], ["Ga", 0.6711, 0.3352, 0.0091], ["Ga", 0.8349, 0.6717, 0.9993], ["Ga", 0.8369, 0.1656, 0.0005], ["N", 0.1694, 0.6643, 0.0128], ["N", 0.3318, 0.9946, 0.0123], ["N", 0.1689, 0.1679, 0.0128], ["N", 0.3346, 0.49, 0.0132], ["N", 0.5027, 0.834, 0.0123], ["N", 0.5001, 0.329, 0.0147], ["N", 0.6675, 0.6693, 0.013], ["N", 0.8325, 0.9954, 0.0137], ["N", 0.6722, 0.1675, 0.0149], ["N", 0.8345, 0.5061, 0.0149], ["N", 0.0084, 0.8319, 0.0135], ["N", 0.0002, 0.3323, 0.0143], ["Ga", 0.1681, 0.6675, 0.0545], ["Ga", 0.3323, 0.9982, 0.0542], ["Ga", 0.1693, 0.1699, 0.0556], ["Ga", 0.3334, 0.4987, 0.0546], ["Ga", 0.5006, 0.8329, 0.0542], ["Ga", 0.4982, 0.3334, 0.0563], ["Ga", 0.6665, 0.6676, 0.0544], ["Ga", 0.8304, 0.9985, 0.0558], ["Ga", 0.667, 0.1647, 0.0565], ["Ga", 0.8355, 0.5028, 0.0565], ["Ga", 0.0018, 0.8307, 0.0557], ["Ga", 0.0007, 0.3333, 0.0553], ["N", 0.0, 0.5, 0.0687], ["N", 0.1667, 0.8333, 0.0687], ["N", 0.0, 0.0, 0.0687], ["N", 0.1667, 0.3333, 0.0687], ["N", 0.3333, 0.6667, 0.0687], ["N", 0.3333, 0.1667, 0.0687], ["N", 0.5, 0.5, 0.0687], ["N", 0.6667, 0.8333, 0.0687], ["N", 0.5, 0.0, 0.0687], ["N", 0.6667, 0.3333, 0.0687], ["N", 0.8333, 0.6667, 0.0687], ["N", 0.8333, 0.1667, 0.0687], ["Ga", 0.0, 0.5, 0.1102], ["Ga", 0.1667, 0.8333, 0.1102], ["Ga", 0.0, 0.0, 0.1102], ["Ga", 0.1667, 0.3333, 0.1102], ["Ga", 0.3333, 0.6667, 0.1102], ["Ga", 0.3333, 0.1667, 0.1102], ["Ga", 0.5, 0.5, 0.1102], ["Ga", 0.6667, 0.8333, 0.1102], ["Ga", 0.5, 0.0, 0.1102], ["Ga", 0.6667, 0.3333, 0.1102], ["Ga", 0.8333, 0.6667, 0.1102], ["Ga", 0.8333, 0.1667, 0.1102], ["N", 0.1667, 0.6667, 0.1238], ["N", 0.3333, 1.0, 0.1238], ["N", 0.1667, 0.1667, 0.1238], ["N", 0.3333, 0.5, 0.1238], ["N", 0.5, 0.8333, 0.1238], ["N", 0.5, 0.3333, 0.1238], ["N", 0.6667, 0.6667, 0.1238], ["N", 0.8333, 1.0, 0.1238], ["N", 0.6667, 0.1667, 0.1238], ["N", 0.8333, 0.5, 0.1238], ["N", 0.0, 0.8333, 0.1238], ["N", 1.0, 0.3333, 0.1238], ["Ga", 0.1667, 0.6667, 0.1653], ["Ga", 0.3333, 1.0, 0.1653], ["Ga", 0.1667, 0.1667, 0.1653], ["Ga", 0.3333, 0.5, 0.1653], ["Ga", 0.5, 0.8333, 0.1653], ["Ga", 0.5, 0.3333, 0.1653], ["Ga", 0.6667, 0.6667, 0.1653], ["Ga", 0.8333, 1.0, 0.1653], ["Ga", 0.6667, 0.1667, 0.1653], ["Ga", 0.8333, 0.5, 0.1653], ["Ga", 0.0, 0.8333, 0.1653], ["Ga", 1.0, 0.3333, 0.1653], ["N", 0.0, 0.5, 0.1788], ["N", 0.1667, 0.8333, 0.1788], ["N", 0.0, 0.0, 0.1788], ["N", 0.1667, 0.3333, 0.1788], ["N", 0.3333, 0.6667, 0.1788], ["N", 0.3333, 0.1667, 0.1788], ["N", 0.5, 0.5, 0.1788], ["N", 0.6667, 0.8333, 0.1788], ["N", 0.5, 0.0, 0.1788], ["N", 0.6667, 0.3333, 0.1788], ["N", 0.8333, 0.6667, 0.1788], ["N", 0.8333, 0.1667, 0.1788], ["Ga", 0.0, 0.5, 0.2204], ["Ga", 0.1667, 0.8333, 0.2204], ["Ga", 0.0, 0.0, 0.2204], ["Ga", 0.1667, 0.3333, 0.2204], ["Ga", 0.3333, 0.6667, 0.2204], ["Ga", 0.3333, 0.1667, 0.2204], ["Ga", 0.5, 0.5, 0.2204], ["Ga", 0.6667, 0.8333, 0.2204], ["Ga", 0.5, 0.0, 0.2204], ["Ga", 0.6667, 0.3333, 0.2204], ["Ga", 0.8333, 0.6667, 0.2204], ["Ga", 0.8333, 0.1667, 0.2204], ["N", 0.1667, 0.6667, 0.2339], ["N", 0.3333, 1.0, 0.2339], ["N", 0.1667, 0.1667, 0.2339], ["N", 0.3333, 0.5, 0.2339], ["N", 0.5, 0.8333, 0.2339], ["N", 0.5, 0.3333, 0.2339], ["N", 0.6667, 0.6667, 0.2339], ["N", 0.8333, 1.0, 0.2339], ["N", 0.6667, 0.1667, 0.2339], ["N", 0.8333, 0.5, 0.2339], ["N", 0.0, 0.8333, 0.2339], ["N", 1.0, 0.3333, 0.2339], ["H", 0.3333, 1.0, 0.2556], ["H", 0.1667, 0.1667, 0.2556], ["H", 0.3333, 0.5, 0.2556], ["H", 0.5, 0.8333, 0.2556], ["H", 0.6667, 0.6667, 0.2556], ["H", 0.6667, 0.1667, 0.2556], ["H", 0.8333, 0.5, 0.2556], ["H", 0.0, 0.8333, 0.2556], ["H", 1.0, 0.3333, 0.2556], ["O", 0.5488, 0.1226, 0.7015], ["Sc", 0.5357, 0.2157, 0.9414], ["O", 0.0278, 0.8507, 0.6849], ["Sc", 0.4843, 0.3238, 0.6447], ["O", 0.3401, 0.6622, 0.6315], ["La", 0.3825, 0.5529, 0.6664], ["O", 0.8446, 0.1493, 0.9622], ["O", 0.13, 0.6675, 0.8258], ["O", 0.3482, 0.6286, 0.9626], ["O", 0.7722, 0.2451, 0.7711], ["O", 0.7993, 0.5241, 0.6878], ["O", 0.9826, 0.9972, 0.6361], ["Sc", 0.7289, 0.1031, 0.8045], ["O", 0.196, 0.3784, 0.8465], ["O", 0.4485, 0.9431, 0.6342], ["O", 0.5462, 0.4846, 0.9617], ["Sc", 0.1085, 0.607, 0.8698], ["Sc", 0.6326, 0.3446, 0.7009], ["O", 0.4513, 0.361, 0.8304], ["O", 0.9972, 0.5798, 0.7571], ["O", 0.8859, 0.1552, 0.9085], ["Sc", 0.6957, 0.8085, 0.8063], ["N", 0.1121, 0.1752, 0.7555], ["O", 0.5656, 0.1572, 0.8104], ["O", 0.2468, 0.0147, 0.7286], ["Sc", 0.3913, 0.1582, 0.8203], ["O", 0.9441, 0.4177, 0.8581], ["O", 0.1272, 0.3142, 0.9586], ["La", 0.7227, 0.3328, 0.879], ["O", 0.3355, 0.0267, 0.8543], ["O", 0.0118, 0.8956, 0.7666], ["N", 0.3956, 0.8184, 0.7432], ["O", 0.8238, 0.149, 0.6356], ["Sc", 0.0359, 0.9557, 0.7198], ["La", 0.6399, 0.8509, 0.7337], ["Sc", 0.8472, 0.4979, 0.6491], ["N", 0.4988, 0.9881, 0.9059], ["O", 0.3546, 0.1826, 0.9612], ["Sc", 0.3731, 0.9456, 0.7152], ["O", 0.9798, 0.245, 0.8039], ["La", 0.0241, 0.2296, 0.6656], ["Sc", 0.963, 0.3368, 0.9376], ["O", 0.3975, 0.2296, 0.7767], ["O", 0.8598, 0.7073, 0.9615], ["O", 0.1511, 0.1308, 0.9099], ["O", 0.0386, 0.5396, 0.6362], ["Sc", 0.14, 0.9968, 0.6556], ["O", 0.8133, 0.8224, 0.9074], ["La", 0.0767, 0.8457, 0.8274], ["Sc", 0.6557, 0.5306, 0.8229], ["La", 0.4105, 0.5289, 0.865], ["O", 0.5937, 0.7831, 0.6826], ["O", 0.683, 0.8418, 0.9567], ["Sc", 0.2212, 0.0406, 0.77], ["O", 0.8332, 0.7258, 0.8117], ["O", 0.152, 0.8517, 0.631], ["O", 0.7994, 0.5644, 0.9143], ["La", 0.2645, 0.0122, 0.8997], ["O", 0.2751, 0.936, 0.7971], ["O", 0.6318, 0.401, 0.739], ["O", 0.5644, 0.6539, 0.8314], ["O", 0.2019, 0.3555, 0.6356], ["La", 0.9642, 0.1965, 0.8569], ["O", 0.7406, 0.4589, 0.7947], ["O", 0.1617, 0.0961, 0.8123], ["O", 0.5688, 0.8987, 0.8101], ["O", 0.5152, 0.5123, 0.6331], ["O", 0.4745, 0.3677, 0.6852], ["La", 0.2953, 0.2865, 0.7218], ["O", 0.1654, 0.7983, 0.9557], ["La", 0.634, 0.0344, 0.6649], ["Sc", 0.9751, 0.0465, 0.7894], ["O", 0.4675, 0.2583, 0.9074], ["La", 0.8185, 0.647, 0.7575], ["La", 0.2475, 0.3484, 0.7992], ["O", 0.9521, 0.4763, 0.9641], ["Sc", 0.8535, 0.6984, 0.8831], ["N", 0.0645, 0.7713, 0.8801], ["La", 0.3361, 0.3585, 0.9334], ["La", 0.4993, 0.9467, 0.8572], ["Sc", 0.6767, 0.0607, 0.9314], ["La", 0.9326, 0.2244, 0.7415], ["O", 0.8523, 0.9878, 0.8257], ["O", 0.5363, 0.0484, 0.9624], ["O", 0.8289, 0.6526, 0.6326], ["Sc", 0.6135, 0.2858, 0.7742], ["O", 0.3274, 0.6942, 0.8746], ["O", 0.7292, 0.1396, 0.8502], ["N", 0.6635, 0.3163, 0.6396], ["O", 0.8252, 0.8086, 0.7208], ["O", 0.3136, 0.1495, 0.6336], ["Sc", 0.9779, 0.6331, 0.9378], ["La", 0.7924, 0.7506, 0.6723], ["La", 0.338, 0.7388, 0.926], ["O", 0.4903, 0.5799, 0.9116], ["O", 0.7284, 0.5263, 0.8596], ["La", 0.9464, 0.0159, 0.9345], ["O", 0.793, 0.0078, 0.7697], ["N", 0.1908, 0.4164, 0.7035], ["Sc", 0.6769, 0.6638, 0.9363], ["O", 0.6346, 0.702, 0.7689], ["O", 0.2757, 0.7796, 0.6881], ["O", 0.7337, 0.2703, 0.9275], ["O", 0.2096, 0.5236, 0.7779], ["La", 0.1796, 0.6038, 0.7282], ["Sc", 0.2402, 0.7537, 0.6474], ["La", 0.9721, 0.4616, 0.8005], ["O", 0.1323, 0.122, 0.69], ["O", 0.0786, 0.535, 0.9141], ["O", 0.8271, 0.0981, 0.7022], ["La", 0.3423, 0.7677, 0.7912]]}, "structure_after_r2scan": {"lattice_angstrom": [[9.567, 5.524, 0.0], [-9.567, 5.524, 0.0], [0.0, 0.0, 47.146]], "sites_fractional": [["Ga", 0.0039, 0.4974, 0.5972], ["Ga", 0.1609, 0.836, 0.5939], ["Ga", 0.9946, 0.9978, 0.5961], ["Ga", 0.1749, 0.3355, 0.5964], ["Ga", 0.3297, 0.665, 0.5945], ["Ga", 0.328, 0.1604, 0.5945], ["Ga", 0.5015, 0.507, 0.5937], ["Ga", 0.6662, 0.8348, 0.587], ["Ga", 0.4986, 0.0011, 0.5948], ["Ga", 0.6664, 0.3294, 0.5993], ["Ga", 0.8354, 0.6668, 0.5941], ["Ga", 0.8347, 0.1695, 0.5968], ["N", 0.1639, 0.6678, 0.5818], ["N", 0.3328, 0.9987, 0.5804], ["N", 0.1627, 0.1633, 0.5817], ["N", 0.3348, 0.5035, 0.5805], ["N", 0.4979, 0.8328, 0.5809], ["N", 0.4991, 0.3336, 0.5831], ["N", 0.6699, 0.6694, 0.5802], ["N", 0.8326, 0.0028, 0.5812], ["N", 0.6668, 0.1667, 0.5823], ["N", 0.8336, 0.496, 0.5826], ["N", 0.9963, 0.835, 0.5804], ["N", 0.0044, 0.3325, 0.5824], ["Ga", 0.1651, 0.6662, 0.5405], ["Ga", 0.3332, 0.0001, 0.5397], ["Ga", 0.1662, 0.1666, 0.5406], ["Ga", 0.3328, 0.4999, 0.5398], ["Ga", 0.4976, 0.8333, 0.5392], ["Ga", 0.5006, 0.3326, 0.5411], ["Ga", 0.6673, 0.6653, 0.5388], ["Ga", 0.8359, 0.0031, 0.5395], ["Ga", 0.6672, 0.1677, 0.5409], ["Ga", 0.8333, 0.4981, 0.5412], ["Ga", 0.9997, 0.8339, 0.5398], ["Ga", 0.0011, 0.3337, 0.5411], ["N", 0.0, 0.5, 0.5265], ["N", 0.1667, 0.8333, 0.5265], ["N", 0.0, 0.0, 0.5265], ["N", 0.1667, 0.3333, 0.5265], ["N", 0.3333, 0.6667, 0.5265], ["N", 0.3333, 0.1667, 0.5265], ["N", 0.5, 0.5, 0.5265], ["N", 0.6667, 0.8333, 0.5265], ["N", 0.5, 0.0, 0.5265], ["N", 0.6667, 0.3333, 0.5265], ["N", 0.8333, 0.6667, 0.5265], ["N", 0.8333, 0.1667, 0.5265], ["Ga", 0.0, 0.5, 0.4849], ["Ga", 0.1667, 0.8333, 0.4849], ["Ga", 0.0, 0.0, 0.4849], ["Ga", 0.1667, 0.3333, 0.4849], ["Ga", 0.3333, 0.6667, 0.4849], ["Ga", 0.3333, 0.1667, 0.4849], ["Ga", 0.5, 0.5, 0.4849], ["Ga", 0.6667, 0.8333, 0.4849], ["Ga", 0.5, 0.0, 0.4849], ["Ga", 0.6667, 0.3333, 0.4849], ["Ga", 0.8333, 0.6667, 0.4849], ["Ga", 0.8333, 0.1667, 0.4849], ["N", 0.1667, 0.6667, 0.4714], ["N", 0.3333, 1.0, 0.4714], ["N", 0.1667, 0.1667, 0.4714], ["N", 0.3333, 0.5, 0.4714], ["N", 0.5, 0.8333, 0.4714], ["N", 0.5, 0.3333, 0.4714], ["N", 0.6667, 0.6667, 0.4714], ["N", 0.8333, 1.0, 0.4714], ["N", 0.6667, 0.1667, 0.4714], ["N", 0.8333, 0.5, 0.4714], ["N", 0.0, 0.8333, 0.4714], ["N", 1.0, 0.3333, 0.4714], ["Ga", 0.1667, 0.6667, 0.4299], ["Ga", 0.3333, 1.0, 0.4299], ["Ga", 0.1667, 0.1667, 0.4299], ["Ga", 0.3333, 0.5, 0.4299], ["Ga", 0.5, 0.8333, 0.4299], ["Ga", 0.5, 0.3333, 0.4299], ["Ga", 0.6667, 0.6667, 0.4299], ["Ga", 0.8333, 1.0, 0.4299], ["Ga", 0.6667, 0.1667, 0.4299], ["Ga", 0.8333, 0.5, 0.4299], ["Ga", 0.0, 0.8333, 0.4299], ["Ga", 1.0, 0.3333, 0.4299], ["N", 0.0, 0.5, 0.4163], ["N", 0.1667, 0.8333, 0.4163], ["N", 0.0, 0.0, 0.4163], ["N", 0.1667, 0.3333, 0.4163], ["N", 0.3333, 0.6667, 0.4163], ["N", 0.3333, 0.1667, 0.4163], ["N", 0.5, 0.5, 0.4163], ["N", 0.6667, 0.8333, 0.4163], ["N", 0.5, 0.0, 0.4163], ["N", 0.6667, 0.3333, 0.4163], ["N", 0.8333, 0.6667, 0.4163], ["N", 0.8333, 0.1667, 0.4163], ["Ga", 0.0, 0.5, 0.3748], ["Ga", 0.1667, 0.8333, 0.3748], ["Ga", 0.0, 0.0, 0.3748], ["Ga", 0.1667, 0.3333, 0.3748], ["Ga", 0.3333, 0.6667, 0.3748], ["Ga", 0.3333, 0.1667, 0.3748], ["Ga", 0.5, 0.5, 0.3748], ["Ga", 0.6667, 0.8333, 0.3748], ["Ga", 0.5, 0.0, 0.3748], ["Ga", 0.6667, 0.3333, 0.3748], ["Ga", 0.8333, 0.6667, 0.3748], ["Ga", 0.8333, 0.1667, 0.3748], ["N", 0.1667, 0.6667, 0.3612], ["N", 0.3333, 1.0, 0.3612], ["N", 0.1667, 0.1667, 0.3612], ["N", 0.3333, 0.5, 0.3612], ["N", 0.5, 0.8333, 0.3612], ["N", 0.5, 0.3333, 0.3612], ["N", 0.6667, 0.6667, 0.3612], ["N", 0.8333, 1.0, 0.3612], ["N", 0.6667, 0.1667, 0.3612], ["N", 0.8333, 0.5, 0.3612], ["N", 0.0, 0.8333, 0.3612], ["N", 1.0, 0.3333, 0.3612], ["H", 0.3333, 1.0, 0.3396], ["H", 0.1667, 0.1667, 0.3396], ["H", 0.3333, 0.5, 0.3396], ["H", 0.5, 0.8333, 0.3396], ["H", 0.6667, 0.6667, 0.3396], ["H", 0.6667, 0.1667, 0.3396], ["H", 0.8333, 0.5, 0.3396], ["H", 0.0, 0.8333, 0.3396], ["H", 1.0, 0.3333, 0.3396], ["Ga", 0.998, 0.5021, 0.0006], ["Ga", 0.1703, 0.8298, 0.9944], ["Ga", 0.0016, 0.9987, 0.0086], ["Ga", 0.1607, 0.3357, 0.9972], ["Ga", 0.3341, 0.6607, 0.9995], ["Ga", 0.3354, 0.1648, 0.999], ["Ga", 0.506, 0.5021, 0.9995], ["Ga", 0.6657, 0.8335, 0.9965], ["Ga", 0.5028, 0.0006, 0.9994], ["Ga", 0.6698, 0.3369, 0.0073], ["Ga", 0.8338, 0.673, 0.9983], ["Ga", 0.8354, 0.1681, 0.9999], ["N", 0.1679, 0.6672, 0.0127], ["N", 0.3318, 0.9961, 0.0121], ["N", 0.1686, 0.17, 0.0126], ["N", 0.3332, 0.4922, 0.0133], ["N", 0.5018, 0.8331, 0.0128], ["N", 0.4999, 0.3317, 0.0144], ["N", 0.6689, 0.6717, 0.0134], ["N", 0.8328, 0.9989, 0.0136], ["N", 0.6699, 0.1689, 0.0143], ["N", 0.8331, 0.5072, 0.0145], ["N", 0.0072, 0.8335, 0.0131], ["N", 0.9991, 0.3355, 0.0139], ["Ga", 0.1677, 0.6679, 0.0541], ["Ga", 0.3321, 0.9981, 0.0538], ["Ga", 0.1695, 0.1703, 0.0551], ["Ga", 0.3331, 0.4988, 0.0543], ["Ga", 0.5003, 0.8327, 0.0541], ["Ga", 0.4985, 0.3336, 0.0557], ["Ga", 0.667, 0.6679, 0.0543], ["Ga", 0.8303, 0.9989, 0.0555], ["Ga", 0.6667, 0.1653, 0.0558], ["Ga", 0.8349, 0.5027, 0.0558], ["Ga", 0.0017, 0.8306, 0.0551], ["Ga", 0.0007, 0.334, 0.0548], ["N", 0.0, 0.5, 0.0687], ["N", 0.1667, 0.8333, 0.0687], ["N", 0.0, 0.0, 0.0687], ["N", 0.1667, 0.3333, 0.0687], ["N", 0.3333, 0.6667, 0.0687], ["N", 0.3333, 0.1667, 0.0687], ["N", 0.5, 0.5, 0.0687], ["N", 0.6667, 0.8333, 0.0687], ["N", 0.5, 0.0, 0.0687], ["N", 0.6667, 0.3333, 0.0687], ["N", 0.8333, 0.6667, 0.0687], ["N", 0.8333, 0.1667, 0.0687], ["Ga", 0.0, 0.5, 0.1102], ["Ga", 0.1667, 0.8333, 0.1102], ["Ga", 0.0, 0.0, 0.1102], ["Ga", 0.1667, 0.3333, 0.1102], ["Ga", 0.3333, 0.6667, 0.1102], ["Ga", 0.3333, 0.1667, 0.1102], ["Ga", 0.5, 0.5, 0.1102], ["Ga", 0.6667, 0.8333, 0.1102], ["Ga", 0.5, 0.0, 0.1102], ["Ga", 0.6667, 0.3333, 0.1102], ["Ga", 0.8333, 0.6667, 0.1102], ["Ga", 0.8333, 0.1667, 0.1102], ["N", 0.1667, 0.6667, 0.1238], ["N", 0.3333, 1.0, 0.1238], ["N", 0.1667, 0.1667, 0.1238], ["N", 0.3333, 0.5, 0.1238], ["N", 0.5, 0.8333, 0.1238], ["N", 0.5, 0.3333, 0.1238], ["N", 0.6667, 0.6667, 0.1238], ["N", 0.8333, 1.0, 0.1238], ["N", 0.6667, 0.1667, 0.1238], ["N", 0.8333, 0.5, 0.1238], ["N", 0.0, 0.8333, 0.1238], ["N", 1.0, 0.3333, 0.1238], ["Ga", 0.1667, 0.6667, 0.1653], ["Ga", 0.3333, 1.0, 0.1653], ["Ga", 0.1667, 0.1667, 0.1653], ["Ga", 0.3333, 0.5, 0.1653], ["Ga", 0.5, 0.8333, 0.1653], ["Ga", 0.5, 0.3333, 0.1653], ["Ga", 0.6667, 0.6667, 0.1653], ["Ga", 0.8333, 1.0, 0.1653], ["Ga", 0.6667, 0.1667, 0.1653], ["Ga", 0.8333, 0.5, 0.1653], ["Ga", 0.0, 0.8333, 0.1653], ["Ga", 1.0, 0.3333, 0.1653], ["N", 0.0, 0.5, 0.1788], ["N", 0.1667, 0.8333, 0.1788], ["N", 0.0, 0.0, 0.1788], ["N", 0.1667, 0.3333, 0.1788], ["N", 0.3333, 0.6667, 0.1788], ["N", 0.3333, 0.1667, 0.1788], ["N", 0.5, 0.5, 0.1788], ["N", 0.6667, 0.8333, 0.1788], ["N", 0.5, 0.0, 0.1788], ["N", 0.6667, 0.3333, 0.1788], ["N", 0.8333, 0.6667, 0.1788], ["N", 0.8333, 0.1667, 0.1788], ["Ga", 0.0, 0.5, 0.2204], ["Ga", 0.1667, 0.8333, 0.2204], ["Ga", 0.0, 0.0, 0.2204], ["Ga", 0.1667, 0.3333, 0.2204], ["Ga", 0.3333, 0.6667, 0.2204], ["Ga", 0.3333, 0.1667, 0.2204], ["Ga", 0.5, 0.5, 0.2204], ["Ga", 0.6667, 0.8333, 0.2204], ["Ga", 0.5, 0.0, 0.2204], ["Ga", 0.6667, 0.3333, 0.2204], ["Ga", 0.8333, 0.6667, 0.2204], ["Ga", 0.8333, 0.1667, 0.2204], ["N", 0.1667, 0.6667, 0.2339], ["N", 0.3333, 1.0, 0.2339], ["N", 0.1667, 0.1667, 0.2339], ["N", 0.3333, 0.5, 0.2339], ["N", 0.5, 0.8333, 0.2339], ["N", 0.5, 0.3333, 0.2339], ["N", 0.6667, 0.6667, 0.2339], ["N", 0.8333, 1.0, 0.2339], ["N", 0.6667, 0.1667, 0.2339], ["N", 0.8333, 0.5, 0.2339], ["N", 0.0, 0.8333, 0.2339], ["N", 1.0, 0.3333, 0.2339], ["H", 0.3333, 1.0, 0.2556], ["H", 0.1667, 0.1667, 0.2556], ["H", 0.3333, 0.5, 0.2556], ["H", 0.5, 0.8333, 0.2556], ["H", 0.6667, 0.6667, 0.2556], ["H", 0.6667, 0.1667, 0.2556], ["H", 0.8333, 0.5, 0.2556], ["H", 0.0, 0.8333, 0.2556], ["H", 1.0, 0.3333, 0.2556], ["O", 0.5595, 0.1659, 0.7045], ["Sc", 0.5105, 0.1826, 0.9369], ["O", 0.0371, 0.8883, 0.6857], ["Sc", 0.4797, 0.3398, 0.6456], ["O", 0.325, 0.6755, 0.6333], ["La", 0.4115, 0.5919, 0.6674], ["O", 0.8409, 0.1561, 0.9618], ["O", 0.1299, 0.7015, 0.8257], ["O", 0.3326, 0.6286, 0.9624], ["O", 0.7627, 0.286, 0.7724], ["O", 0.8054, 0.5467, 0.6891], ["O", 0.9728, 0.9855, 0.6349], ["Sc", 0.7191, 0.1385, 0.8045], ["O", 0.1853, 0.4234, 0.8479], ["O", 0.4814, 0.9766, 0.6333], ["O", 0.5432, 0.4991, 0.962], ["Sc", 0.1035, 0.626, 0.8688], ["Sc", 0.633, 0.3789, 0.7033], ["O", 0.4333, 0.3916, 0.829], ["O", 0.995, 0.6055, 0.7549], ["O", 0.8839, 0.1717, 0.9081], ["Sc", 0.694, 0.8425, 0.8103], ["N", 0.0966, 0.1936, 0.7524], ["O", 0.5594, 0.1991, 0.8118], ["O", 0.2416, 0.0463, 0.7296], ["Sc", 0.3786, 0.189, 0.8206], ["O", 0.9262, 0.4505, 0.8553], ["O", 0.1246, 0.3177, 0.9584], ["La", 0.7055, 0.3629, 0.8812], ["O", 0.3173, 0.0506, 0.8544], ["O", 0.001, 0.9179, 0.7735], ["N", 0.4054, 0.8564, 0.7451], ["O", 0.8336, 0.1599, 0.6353], ["Sc", 0.0412, 0.0082, 0.7185], ["La", 0.6426, 0.8773, 0.7358], ["Sc", 0.8435, 0.5063, 0.6502], ["N", 0.493, 0.0183, 0.9069], ["O", 0.3524, 0.1808, 0.9608], ["Sc", 0.3854, 0.9931, 0.719], ["O", 0.9791, 0.285, 0.8023], ["La", 0.0436, 0.2997, 0.6651], ["Sc", 0.9651, 0.3506, 0.9372], ["O", 0.3885, 0.2634, 0.7762], ["O", 0.8574, 0.7104, 0.9606], ["O", 0.1446, 0.1382, 0.911], ["O", 0.0013, 0.4832, 0.6364], ["Sc", 0.142, 0.0269, 0.6558], ["O", 0.8014, 0.8335, 0.9058], ["La", 0.0746, 0.8806, 0.8272], ["Sc", 0.6407, 0.5616, 0.8234], ["La", 0.4077, 0.5528, 0.8661], ["O", 0.6075, 0.8138, 0.6822], ["O", 0.6852, 0.843, 0.9576], ["Sc", 0.2125, 0.0723, 0.7706], ["O", 0.8227, 0.758, 0.8257], ["O", 0.1595, 0.8623, 0.6324], ["O", 0.7955, 0.5789, 0.9118], ["La", 0.2389, 0.0064, 0.8995], ["O", 0.2773, 0.9763, 0.7973], ["O", 0.6228, 0.444, 0.7403], ["O", 0.5366, 0.6778, 0.8292], ["O", 0.2168, 0.3538, 0.6341], ["La", 0.9533, 0.2347, 0.8562], ["O", 0.741, 0.508, 0.7949], ["O", 0.1551, 0.1344, 0.812], ["O", 0.5673, 0.9353, 0.8109], ["O", 0.5223, 0.5305, 0.6322], ["O", 0.4768, 0.3976, 0.6854], ["La", 0.3012, 0.3255, 0.7232], ["O", 0.1626, 0.807, 0.9547], ["La", 0.6578, 0.0846, 0.6672], ["Sc", 0.9684, 0.0812, 0.7884], ["O", 0.4644, 0.277, 0.907], ["La", 0.8267, 0.6801, 0.7545], ["La", 0.2416, 0.3865, 0.8005], ["O", 0.9529, 0.4881, 0.9633], ["Sc", 0.8373, 0.7155, 0.8791], ["N", 0.0511, 0.7837, 0.881], ["La", 0.3405, 0.3659, 0.9335], ["La", 0.4898, 0.9775, 0.8571], ["Sc", 0.6829, 0.0773, 0.93], ["La", 0.9285, 0.2696, 0.7427], ["O", 0.8454, 0.0325, 0.8248], ["O", 0.5285, 0.0258, 0.9617], ["O", 0.8354, 0.6631, 0.6325], ["Sc", 0.6069, 0.3286, 0.7758], ["O", 0.3249, 0.7246, 0.8764], ["O", 0.7159, 0.1673, 0.8514], ["N", 0.6583, 0.3281, 0.64], ["O", 0.8346, 0.8512, 0.7207], ["O", 0.3241, 0.1549, 0.6337], ["Sc", 0.9728, 0.6424, 0.9351], ["La", 0.8097, 0.782, 0.6713], ["La", 0.3477, 0.7577, 0.927], ["O", 0.4811, 0.5995, 0.9133], ["O", 0.6697, 0.5365, 0.863], ["La", 0.94, 0.0249, 0.9337], ["O", 0.7881, 0.054, 0.7682], ["N", 0.2208, 0.4724, 0.7022], ["Sc", 0.6726, 0.6711, 0.9355], ["O", 0.6576, 0.7446, 0.7722], ["O", 0.3052, 0.8427, 0.6899], ["O", 0.7209, 0.2756, 0.9294], ["O", 0.2122, 0.559, 0.7762], ["La", 0.193, 0.6472, 0.7278], ["Sc", 0.3001, 0.8286, 0.6492], ["La", 0.9668, 0.4976, 0.8003], ["O", 0.1396, 0.1629, 0.688], ["O", 0.0621, 0.5357, 0.9121], ["O", 0.849, 0.1687, 0.6998], ["La", 0.341, 0.802, 0.7923]]}, "definitions": "The barrier for holes is the channel's valence edge less the insulator's, and that for electrons is the insulator's conduction edge less the channel's. By our own rule, the glass's valence edge passes over one filled level for every 20 anions, which in oxides usually puts it 0.2 to 0.7 eV under the highest, and with nitrogen can put it further. Its conduction edge passes over up to as many empty levels that are spread over fewer than ten atoms.", "run_times": ["r²SCAN and HSE06 on the channel's crystal (4 atoms): 11 s on 16 vCPUs (Intel Xeon).", "melt, quench and vibrations of the glass with PET-MAD, 6 runs (97 atoms): 1,010 to 1,946 s each on 4 vCPUs (AMD EPYC, Intel Xeon).", "r²SCAN relaxation of the glass in the DFT code, 6 runs (97 atoms): 165 to 887 s each on 16 vCPUs (Intel Xeon).", "levels of the glass in the DFT code, once with HSE06 and twice with dielectric-dependent PBE0, 6 runs (97 atoms): 393 to 632 s each on 16 vCPUs (Intel Xeon).", "melt and quench of the insulator on the channel with PET-MAD, 10 runs (279 atoms): 744 to 1,573 s each on 16 vCPUs (AMD EPYC, Intel Xeon).", "r²SCAN relaxation of the stack in the DFT code, 10 runs (369 atoms): 526 to 1,465 s each on 16 vCPUs (AMD EPYC, Intel Xeon)."]}